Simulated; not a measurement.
{"formula": "TiNb3Ir4", "space_group": "P4/mmm", "property": "optical response and colour of a metal", "method": {"name": "r²SCAN", "program": "dft", "known_error": "In our tests on 21 metals, its reflectance near 633 nm missed the measured one by 4 percentage points in the median, but by 19 to 28 in copper, TiN and AuAl₂, and in an earlier test by 38 in VN."}, "notes": ["The spectrum is that of independent particles, without local fields or spin–orbit coupling. The free electrons' damping isn't calculated, but taken as 0.1 eV. The transitions between bands are smeared by 0.1 eV, and their lifetimes, which would smooth peaks and dips, are left out.", "A reflectance is a flat surface's at normal incidence, and the colour is that of its mirror reflection in daylight. They and ε are means over polarisations. The film is free-standing and has that mean ε, and the sunlight is AM1.5G. The sphere is far smaller than the wavelength, and a value for a range is a mean over photon energy.", "The lowest plasmon is taken as the first energy at which ε₁ rises through zero with an ε₂ under 2, or under 5 if that zero is sharp. The strongest peak of energy loss can lie far higher. Over 8 eV ε₁ often grazes zero, so the plasmon can be many eV wide, and another zero could have counted. Its energy hasn't been tested against measurement."], "structure": {"cell": {"a": 2.889, "c": 14.958}, "sites": [["Ti", "1a", 0, 0, 0], ["Nb", "1b", 0, 0, 0.5], ["Nb", "2g", 0, 0, 0.2437], ["Ir", "2h", 0.5, 0.5, 0.1104], ["Ir", "2h", 0.5, 0.5, 0.3723]], "relaxed_in": "r²SCAN", "starting_structure": "a calculated one from the Alexandria database"}, "values": {"unscreened_plasma_energy_of_free_electrons_eV": 5.92, "least_unscreened_plasma_energy_over_polarisations_eV": 4.68, "polarisation_of_plasmon_and_onset": "across c", "lowest_plasmon_eV": 13.26, "interband_onset_eV": null, "reflectance_percent": {"450 nm": 60, "550 nm": 57, "633 nm": 54, "650 nm": 53}, "permittivity_at_633_nm": {"ε1": 16, "ε2": 28}, "interband_ε2": {"0.5 eV": 84, "0.75 eV": 48, "1 eV": 24, "1.25 eV": 14, "1.5 eV": 15, "2 eV": 29, "3 eV": 26, "5 eV": 14}, "colour_CIELAB": {"L*": 80, "a*": -1, "b*": -3, "C*": 3}, "sunlight_absorbed_by_an_opaque_piece_percent": 39, "daylight_through_a_10_nm_film_percent": 13, "width_of_hyperbolic_range_eV": 0.0, "absorption_of_a_small_sphere_in_water_um2_per_um3": {"400 to 700 nm": 7.8, "700 to 1350 nm": 5.6}, "mean_interband_ε2_from_800_to_2500_nm": 32}, "ground_state": {"method": "r²SCAN", "program": "dft", "energy_above_hull_meV_per_atom": 5, "magnetic_order": "none"}, "notes_on_the_results": {"notes": ["The free electrons' plasma energy is 5.92 eV (6.4 across c and 4.7 along c). The plasmon is given for light polarised across c, where the crystal conducts best. That polarisation's ε₁ first rises through zero at 1.33 eV, but with an ε₂ of 14 that is too damped to count as a plasmon. The lowest zero that is sharp, or has little loss, is the plasmon at 13.26 eV.", "Up to 8 eV, the mean ε₂ of the transitions between bands has a local peak of 34 at 2.4 eV. For light polarised across c, the ε₂ of the transitions between bands is already over 1 at 0.3 eV, the lowest energy that is looked at, so no onset is given. A clear window, in which it stays under 1 just above the plasmon, is looked for only where the plasmon lies under 5 eV.", "At 633 nm, depending on the polarisation, it reflects 57% across c and 48% along c, a contrast of 9 points.", "Between 0.5 and 5 eV, a small sphere of it in water absorbs with its most prominent peak at 1.32 eV, where its cross-section for each volume is 9.0 μm² per μm³ and ε is −0.76 + 14i for the polarisation that absorbs most. By 5 eV that cross-section has risen further, to 38. The sphere's plasmon needs ε₁ near −3.5 and a small ε₂.", "From 2.60 eV to 4.52 eV, ε₁ is negative for one polarisation and positive for another, and that is the widest of several such stretches. But to count as hyperbolic it has to be larger in size than ε₂ in both, and no such range is 0.05 eV wide. Within that stretch it comes nearest at 3.12 eV, where ε is −6.9 + 27i across c and 5.1 + 21i along c."]}, "run_times": {"this_property": ["r²SCAN single point with independent-particle optics (8 atoms, 484 k-points, 242-point k-mesh for the optics, 141 bands, k·p interpolation between the k-points): 2.2 min on 4 vCPUs (AMD EPYC)."]}}